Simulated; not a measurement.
{"formula": "GdCu3(OH)6Cl3", "space_group": "P-3m1", "property": "altermagnetism and spin splitting", "method": {"name": "r²SCAN+U (U = 3 eV on Cu)", "program": "dft", "known_error": "Its classing of a given order agreed with a second analysis for all 137 antiferromagnets in our tests, so it is as sure as the calculated order and structure."}, "notes": ["These values belong to the calculated collinear order, which may well not be the real one, and another order would have others.", "The remaining notes are on the crystal's structure and ground state.", "In our tests on ten oxides and oxychlorides of divalent Cu, the gap in r²SCAN with a U missed measured ones by 0.4 eV on average, and was from 1.0 too narrow to 0.4 too wide.", "r²SCAN+U can choose the wrong magnetic order, or give one to a crystal that really has none."], "caution": "The crystal's structure or ground state is in some doubt; see the notes after the results.", "structure": {"cell": {"a": 6.814, "c": 5.601}, "sites": [["Gd", "1a", 0, 0, 0], ["Cu", "3e", 0.5, 0, 0], ["O", "6i", 0.193, 0.807, 0.1326], ["H", "6i", 0.2085, 0.7915, 0.3036], ["Cl", "1b", 0, 0, 0.5], ["Cl", "2d", "1/3", "2/3", 0.6332]], "relaxed_in": "r²SCAN+U (U = 3 eV on Cu)", "starting_structure": "a calculated one from the Open Quantum Materials Database"}, "values": {"is_altermagnet": false, "largest_spin_moment_within_a_sphere_μB": 6.89}, "ground_state": {"method": "r²SCAN+U", "program": "dft", "energy_above_hull_meV_per_atom": 0, "magnetic_order": "antiferromagnetic", "kind_of_order_is_decided_in_this_method": false}, "notes_on_the_results": {"notes": ["In the calculated order, Cu spins are opposed in 2/3 of the Cu–Cu pairs at 3.41 Å. In the calculated order, Gd spins are opposed in all of the Gd–Gd pairs at 5.60 Å and in 2/3 at 6.81 Å. The real crystal's pattern can be another.", "It isn't an altermagnet, since a translation takes one spin's atoms to the other's, which makes the two spins' bands the same at every k-point. None of the orders that were searched is one.", "The remaining notes are on the crystal's structure and ground state.", "The magnetic order is undecided, since the lowest states are too close to rank with confidence.", "In its magnetic order, a distortion shifts atoms by up to 0.03 Å, which is averaged out in the structure that is given."]}}